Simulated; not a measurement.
{"formula": "Y2Cr2O7", "space_group": "I4_1/a", "property": "infrared spectrum", "method": {"name": "r²SCAN+U (U = 1 eV on Cr), from the harmonic vibrations at Γ and the Born charges, with those charges from Berry phases, and with the electronic permittivity in HSE06", "program": "dft", "known_error": "In our tests of r²SCAN on 200 measured infrared and Raman lines of 41 crystals, half of the frequencies were within 1.6% and nine in ten within 7%, soft ones worst, but no intensity was compared with a measurement; none of those tests was on a magnet."}, "notes": ["In our tests HSE06's electronic permittivity was 5% below the measured one in MnO, and 7 to 25% below PBEsol+U's in four oxides.", "By symmetry, the optical modes are 4Ag + 5Bg + 6Eg, seen in Raman spectra alone; 10Au + 11Eu, seen in infrared spectra alone; and 10Bu, seen in neither.", "Only a few kinds of bond are examined in naming a mode's motion, so it may also stretch others.", "The magnetic order has less symmetry than the atoms, and the modes are averaged over its domains, so any splitting that it causes is left out.", "The lines are at their harmonic, transverse frequencies. Stability away from Γ wasn't calculated. Intensities are areas, averaged over directions and for a mole of the formula as it's written. A relative one has the largest as 100, and is null where symmetry forbids the line. Brackets give the direction of the field that is absorbed. Only the main shares of the kinetic energy are given.", "The remaining notes are on the crystal's structure and ground state.", "r²SCAN+U can choose the wrong magnetic order, or give one to a crystal that really has none."], "caution": "The crystal's structure or ground state is in some doubt; see the notes after the results.", "values": {"infrared_active_lines": 21, "strongest_line_cm-1": 403, "its_intensity_km_per_mol": 7056, "total_intensity_km_per_mol": 16940, "highest_polar_longitudinal_frequency_cm-1": 748, "lines": [{"frequency_cm-1": 30, "symmetry": "Eu (⊥ c)", "relative_intensity": 0, "raman_active": false, "kinetic_energy": "Y 75%, Cr 21%"}, {"frequency_cm-1": 55, "symmetry": "Bu", "relative_intensity": null, "raman_active": false, "kinetic_energy": "Y 99%"}, {"frequency_cm-1": 95, "symmetry": "Au (∥ c)", "relative_intensity": 4, "raman_active": false, "kinetic_energy": "Y 88%"}, {"frequency_cm-1": 95, "symmetry": "Eu (⊥ c)", "relative_intensity": 2, "raman_active": false, "kinetic_energy": "Cr 54%, Y 38%"}, {"frequency_cm-1": 97, "symmetry": "Bu", "relative_intensity": null, "raman_active": false, "kinetic_energy": "Y 84%"}, {"frequency_cm-1": 125, "symmetry": "Eu (⊥ c)", "relative_intensity": 16, "raman_active": false, "kinetic_energy": "Y 43%, Cr 38%, O 19%"}, {"frequency_cm-1": 129, "symmetry": "Au (∥ c)", "relative_intensity": 5, "raman_active": false, "kinetic_energy": "Y 54%, Cr 30%, O 17%"}, {"frequency_cm-1": 176, "symmetry": "Bu", "relative_intensity": null, "raman_active": false, "kinetic_energy": "Cr 79%, O 19%"}, {"frequency_cm-1": 183, "symmetry": "Au (∥ c)", "relative_intensity": 1, "raman_active": false, "kinetic_energy": "Y 72%"}, {"frequency_cm-1": 187, "symmetry": "Eu (⊥ c)", "relative_intensity": 3, "raman_active": false, "kinetic_energy": "Y 70%, O 16%"}, {"frequency_cm-1": 241, "symmetry": "Au (∥ c)", "relative_intensity": 5, "raman_active": false, "kinetic_energy": "O 64%, Cr 34%"}, {"frequency_cm-1": 251, "symmetry": "Eg", "relative_intensity": null, "raman_active": true, "kinetic_energy": "O 100%"}, {"frequency_cm-1": 264, "symmetry": "Ag", "relative_intensity": null, "raman_active": true, "kinetic_energy": "O 100%"}, {"frequency_cm-1": 267, "symmetry": "Bu", "relative_intensity": null, "raman_active": false, "kinetic_energy": "O 56%, Cr 37%"}, {"frequency_cm-1": 279, "symmetry": "Eu (⊥ c)", "relative_intensity": 25, "raman_active": false, "kinetic_energy": "O 59%, Cr 39%"}, {"frequency_cm-1": 295, "symmetry": "Bg", "relative_intensity": null, "raman_active": true, "kinetic_energy": "O 100%"}, {"frequency_cm-1": 298, "symmetry": "Au (∥ c)", "relative_intensity": 3, "raman_active": false, "kinetic_energy": "O 55%, Cr 36%"}, {"frequency_cm-1": 300, "symmetry": "Eg", "relative_intensity": null, "raman_active": true, "kinetic_energy": "O 100%"}, {"frequency_cm-1": 306, "symmetry": "Bu", "relative_intensity": null, "raman_active": false, "kinetic_energy": "O 39%, Cr 39%, Y 23%"}, {"frequency_cm-1": 309, "symmetry": "Eu (⊥ c)", "relative_intensity": 2, "raman_active": false, "kinetic_energy": "O 85%"}, {"frequency_cm-1": 318, "symmetry": "Ag", "relative_intensity": null, "raman_active": true, "kinetic_energy": "O 100%"}, {"frequency_cm-1": 334, "symmetry": "Bu", "relative_intensity": null, "raman_active": false, "kinetic_energy": "O 82%, Cr 16%"}, {"frequency_cm-1": 352, "symmetry": "Au (∥ c)", "relative_intensity": 3, "raman_active": false, "kinetic_energy": "O 77%, Cr 20%"}, {"frequency_cm-1": 363, "symmetry": "Eu (⊥ c)", "relative_intensity": 1, "raman_active": false, "kinetic_energy": "O 61%, Cr 36%"}, {"frequency_cm-1": 367, "symmetry": "Bg", "relative_intensity": null, "raman_active": true, "kinetic_energy": "O 100%"}, {"frequency_cm-1": 396, "symmetry": "Bu", "relative_intensity": null, "raman_active": false, "kinetic_energy": "Y 73%, Cr 24%"}, {"frequency_cm-1": 399, "symmetry": "Au (∥ c)", "relative_intensity": 45, "raman_active": false, "kinetic_energy": "Cr 58%, O 34%", "motion": "stretches Cr–O"}, {"frequency_cm-1": 403, "symmetry": "Eu (⊥ c)", "relative_intensity": 100, "raman_active": false, "kinetic_energy": "O 58%, Cr 37%", "motion": "stretches Cr–O"}, {"frequency_cm-1": 442, "symmetry": "Bg", "relative_intensity": null, "raman_active": true, "kinetic_energy": "O 100%"}, {"frequency_cm-1": 444, "symmetry": "Eg", "relative_intensity": null, "raman_active": true, "kinetic_energy": "O 100%"}, {"frequency_cm-1": 469, "symmetry": "Bu", "relative_intensity": null, "raman_active": false, "kinetic_energy": "Cr 55%, O 41%", "motion": "stretches Cr–O"}, {"frequency_cm-1": 481, "symmetry": "Eu (⊥ c)", "relative_intensity": 0, "raman_active": false, "kinetic_energy": "O 84%"}, {"frequency_cm-1": 483, "symmetry": "Bu", "relative_intensity": null, "raman_active": false, "kinetic_energy": "O 60%, Cr 36%"}, {"frequency_cm-1": 486, "symmetry": "Au (∥ c)", "relative_intensity": 0, "raman_active": false, "kinetic_energy": "O 86%"}, {"frequency_cm-1": 490, "symmetry": "Au (∥ c)", "relative_intensity": 0, "raman_active": false, "kinetic_energy": "Cr 55%, O 42%", "motion": "stretches Cr–O"}, {"frequency_cm-1": 511, "symmetry": "Eg", "relative_intensity": null, "raman_active": true, "kinetic_energy": "O 100%", "motion": "stretches Cr–O"}, {"frequency_cm-1": 516, "symmetry": "Ag", "relative_intensity": null, "raman_active": true, "kinetic_energy": "O 100%"}, {"frequency_cm-1": 548, "symmetry": "Eu (⊥ c)", "relative_intensity": 12, "raman_active": false, "kinetic_energy": "O 79%, Cr 19%", "motion": "stretches Cr–O"}, {"frequency_cm-1": 556, "symmetry": "Au (∥ c)", "relative_intensity": 10, "raman_active": false, "kinetic_energy": "O 81%, Cr 18%", "motion": "stretches Cr–O"}, {"frequency_cm-1": 570, "symmetry": "Ag", "relative_intensity": null, "raman_active": true, "kinetic_energy": "O 100%", "motion": "stretches Cr–O"}, {"frequency_cm-1": 597, "symmetry": "Eg", "relative_intensity": null, "raman_active": true, "kinetic_energy": "O 100%"}, {"frequency_cm-1": 597, "symmetry": "Bg", "relative_intensity": null, "raman_active": true, "kinetic_energy": "O 100%"}, {"frequency_cm-1": 604, "symmetry": "Bu", "relative_intensity": null, "raman_active": false, "kinetic_energy": "O 98%", "motion": "stretches Cr–O"}, {"frequency_cm-1": 606, "symmetry": "Eu (⊥ c)", "relative_intensity": 1, "raman_active": false, "kinetic_energy": "O 98%", "motion": "stretches Cr–O"}, {"frequency_cm-1": 708, "symmetry": "Eg", "relative_intensity": null, "raman_active": true, "kinetic_energy": "O 100%", "motion": "stretches Cr–O"}, {"frequency_cm-1": 710, "symmetry": "Bg", "relative_intensity": null, "raman_active": true, "kinetic_energy": "O 100%", "motion": "stretches Cr–O"}]}, "structure": {"origin_choice": 2, "cell": {"a": 7.036, "c": 9.936}, "sites": [["Y", "8c", 0, 0, 0], ["Cr", "8d", 0, 0, 0.5], ["O", "4a", 0, 0.25, 0.125], ["O", "8e", 0, 0.25, 0.422], ["O", "16f", 0.2021, 0.0471, 0.6306]], "relaxed_in": "r²SCAN+U (U = 1 eV on Cr)", "starting_structure": "a calculated one from the Materials Project"}, "ground_state": {"method": "r²SCAN+U", "program": "dft", "energy_above_hull_meV_per_atom": 38, "magnetic_order": "ferromagnetic"}, "notes_on_the_results": {"notes": ["The Born charges, as means over directions and each element's atoms, are 3.96 for Y, 5.84 for Cr and −2.80 for O. A line's dipole needn't follow from the mean Born charges, since their principal values run from 4.18 to 6.85 for Cr and from −4.79 to −1.69 for O.", "The remaining notes are on the crystal's structure and ground state.", "The crystal's relaxation began in space group P-1 with 22 atoms in the primitive cell, and ended within 0.03 Å of the higher symmetry of space group I4_1/a.", "Learned potentials relaxed some other structures of this formula and put them higher, and DFT didn't calculate them, so one may still be lower.", "In our tests on oxides of tetravalent or pentavalent Cr, so narrow a gap in r²SCAN with a U was typically a quarter of HSE06's. So it may be several times too narrow, though the only one that we could set against measurement was too wide."]}, "run_times": {"this_property": ["r²SCAN+U finite-difference Γ-point phonons with their ground state (22 atoms, 210 k-points, spin-polarised): 90 min on 16 vCPUs (AMD EPYC).", "r²SCAN+U single point with Berry-phase polarisation, 44 runs (22 atoms, 6×6×6 k-mesh, spin-polarised): 2.5 to 5.8 min each on 16 vCPUs, summing to 2.9 h.", "r²SCAN+U single point with Berry-phase polarisation, 23 runs (22 atoms, 6×6×6 k-mesh, spin-polarised): 32 to 42 s each on one H100 GPU, summing to 13 min.", "HSE06 single point (22 atoms, 3×3×3 k-mesh, spin-polarised): 16 min on 16 vCPUs (AMD EPYC).", "HSE06 DFPT permittivity and Born charges with their ground state (22 atoms, 3×3×3 k-mesh, spin-polarised): 46 min on 32 vCPUs (AMD EPYC).", "Together these used 99 vCPU-hours and 13 min of an H100."]}}